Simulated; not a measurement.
{"formula": "Nb4CrRu3", "space_group": "P4/mmm", "property": "Mössbauer parameters", "of": {"nucleus": "99Ru"}, "method": {"name": "r²SCAN", "program": "dft", "known_error": "In our tests its isomer shifts missed 11 measured ones by 0.06 mm/s on average, of a range of 1.9."}, "notes": ["The parameters are for atoms at rest. Velocities are for the γ ray of 89.4 keV. The coupling is eQVzz, for the excited level's tabulated quadrupole moment Q of +231 mb (Stone, IAEA, INDC(NDS)-0833, 2021). A site's number counts its element's sites in the structure's order.", "The hyperfine field rests on the calculated magnetic order, leaves out its orbital and dipolar parts, which can be as large, and isn't given as a value. In our tests on two oxides, with parallel spins, it was 0.9 and 2.9 times the measured one.", "The isomer shift is against Ru metal, from the density at the nucleus by a straight line that is fitted to the measured shifts of 11 sites. Four of those are complex ions, which we calculated in salts of our own choice. We haven't compared this nucleus's calculated couplings with measured ones.", "The gradients are those of the magnetic state, whose order, uneven filling of the orbitals or slight distortion can give a site a gradient or an asymmetry that the structure's symmetry forbids.", "The remaining notes are on the crystal's structure and ground state.", "r²SCAN puts the magnetic metals Cr, Fe and Co too low in energy beside many of their compounds, so one that has been made can seem unstable, most of all where that element is among its competing phases."], "caution": "Some of these results are doubtful; see the notes after them.", "structure": {"cell": {"a": 3.115, "c": 12.77}, "sites": [["Nb", "2g", 0, 0, 0.1168], ["Nb", "2g", 0, 0, 0.3729], ["Cr", "1c", 0.5, 0.5, 0], ["Ru", "1d", 0.5, 0.5, 0.5], ["Ru", "2h", 0.5, 0.5, 0.2463]], "relaxed_in": "r²SCAN", "starting_structure": "a calculated one from the Alexandria database"}, "values": {"sites": {"Ru1": {"isomer_shift_mm_per_s": 0.04, "quadrupole_coupling_mm_per_s": 0.04, "Vzz_1e21_V_per_m2": 0.5, "asymmetry": 0, "Vzz_axis": "along c", "contact_hyperfine_field_T": null}, "Ru2": {"isomer_shift_mm_per_s": 0.03, "quadrupole_coupling_mm_per_s": -0.02, "contact_hyperfine_field_T": null}}, "mean_isomer_shift_mm_per_s": 0.03}, "ground_state": {"method": "r²SCAN", "program": "dft", "energy_above_hull_meV_per_atom": 71, "magnetic_order": "ferromagnetic"}, "notes_on_the_results": {"notes": ["At Ru1, a coarser mesh of k-points changes the quadrupole coupling by 0.01 mm/s.", "At Ru1 the calculation gives a contact hyperfine field of −4.2 T, counted as positive along the crystal's net spin moment.", "At Ru2, a coarser mesh of k-points changes the quadrupole coupling by 0.01 mm/s.", "So its gradient, in 10²¹ V/m², isn't given as a value: Vzz = −0.20 along c and η = 0.", "At Ru2 the calculation gives a contact hyperfine field of −0.4 T, counted as positive along the crystal's net spin moment.", "By Löwdin's projections, Ru1's d orbitals hold 7.31 electrons, and dxy + dx²−y² − (dxz + dyz)/2 − dz² is −0.02, with z along the axis of Vzz; Ru2's d orbitals hold 7.31 electrons, and dxy + dx²−y² − (dxz + dyz)/2 − dz² is +0.02, with z along the axis of Vzz. These counts move charge from anions to cations, so they compare only between sites with like neighbours, and to about 0.03 electron. A positive imbalance makes Vzz more positive, but uneven p orbitals, which aren't counted, often outweigh it.", "The remaining notes are on the crystal's structure and ground state.", "DFT often gives a metal weak moments that the real one lacks, so this one's may not be real.", "The ground state leaves out spin–orbit coupling, which is strong on Ru, and can change or remove the moments, and with them the order and any gap."]}, "run_times": {"this_property": ["r²SCAN single point with electric field gradients, 2 runs (8 atoms, spin-polarised): 42 s (1,536 k-points) and 92 s (3,136 k-points) on 16 vCPUs (AMD EPYC).", "r²SCAN single point (8 atoms, 784 k-points, spin-polarised): 90 s on 4 vCPUs (AMD EPYC).", "Together these used 42 vCPU-minutes."]}}